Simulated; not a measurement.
{"formula": "Hg3Se2Br2", "space_group": "C2/m", "property": "relaxed structure and ground state", "method": {"name": "r²SCAN+D4", "program": "dft", "in_general": "The crystal is relaxed with density functional theory in a plane-wave PAW code, using r²SCAN+D4, with spin. That is r²SCAN, a meta-GGA functional, with the D4 correction for dispersion forces. DFT starts from a learned potential's guess (PET-MAD or PET-OMat) where that lies near the starting structure, and from the starting structure too where the guess goes far. A few collinear magnetic orders are tried wherever a moment survives, and the relaxation keeps the starting symmetry unless such an order lowers it. All this is at 0 K, for perfectly ordered crystals, without zero-point energy, spin–orbit coupling or a Hubbard U. D4 adds an attraction between pairs of atoms, whose strength goes by their elements, their numbers of neighbours and their estimated charges, and a term for triples. For many elements the pairs' strength can change abruptly with the number of neighbours, which put steps of up to 40 meV per atom in the energies of their measured crystals as we scaled the cells. Such steps turned up with Be, Na, Mg, K, Ca, Cr, Mn, Fe, Co, Ni, Rb, Sr, Tc, Ru, Pd, In, Sn, Cs, Ba, Eu, Re, Os, Tl and Pb, though seldom with some of them. Smaller ones, of up to about 7 meV per atom, also turned up with some of the other elements, most often Mo and W."}, "structure": {"cell": {"a": 17.678, "b": 9.422, "c": 9.888, "beta": 90.57}, "sites": [["Hg", "4e", 0.25, 0.25, 0], ["Hg", "4g", 0, 0.2368, 0], ["Hg", "4i", 0.2278, 0, 0.2848], ["Hg", "4i", 0.4732, 0, 0.7277], ["Hg", "8j", 0.123, 0.2248, 0.704], ["Se", "8j", 0.0189, 0.234, 0.2537], ["Se", "8j", 0.2348, 0.2656, 0.254], ["Br", "4i", 0.1187, 0, 0.5066], ["Br", "4i", 0.127, 0, 0.9767], ["Br", "4i", 0.3767, 0, 0.4729], ["Br", "4i", 0.3765, 0, 0.0216]], "relaxed_in": "r²SCAN+D4", "starting_structure": "a measured one from the Crystallography Open Database", "before_relaxation": {"space_group": "C2/m", "cell": {"a": 17.529, "b": 9.408, "c": 9.775, "beta": 90.49}, "sites": [["Hg", "4e", 0.25, 0.25, 0], ["Hg", "4g", 0, 0.2354, 0], ["Hg", "4i", 0.227, 0, 0.2855], ["Hg", "4i", 0.4751, 0, 0.7295], ["Hg", "8j", 0.124, 0.2236, 0.7012], ["Se", "8j", 0.0182, 0.2355, 0.2549], ["Se", "8j", 0.2347, 0.264, 0.254], ["Br", "4i", 0.1176, 0, 0.51], ["Br", "4i", 0.1259, 0, 0.9776], ["Br", "4i", 0.3757, 0, 0.4783], ["Br", "4i", 0.3769, 0, 0.025]]}}, "values": {"volume_Å3_per_atom": 29.41, "density_g_per_cm3": 7.42, "formation_energy_eV_per_atom": -0.451, "band_gap_eV": 1.8, "least_direct_gap_eV": 1.91, "magnetic_order": "none"}, "measured": ["Measured at an unlisted temperature: a = 17.529 Å, b = 9.408 Å, c = 9.775 Å and β = 90.49° (Journal of Alloys and Compounds 365, 121, 2004; COD 1532891). The relaxed volume is 2.2% larger. In the measured cell, the relaxed fractional coordinates put every atom within 0.06 Å of its measured place."], "notes_on_the_results": {"notes": ["Relaxed Hg₃Se₂Br₂: space group C2/m, 28 atoms in the primitive cell, 29.41 Å³ per atom, 7.42 g/cm³", "Neighbours: Hg1, Hg2 and Hg4 have 2 Se at 2.52 to 2.53 Å (170 to 180° apart) and 4 Br at 3.03 to 3.62 Å. Hg3 and Hg5 have 2 Se at 2.52 to 2.55 Å (161 to 165° apart), 4 Br at 2.88 to 3.75 Å and 4 Hg at 3.67 to 3.71 Å. Se1 and Se2 have 3 Hg at 2.52 to 2.55 Å. Br1 has 3 Hg (2 at 2.88 and 1 at 2.94 Å). Br2 has 7 Hg at 3.18 to 3.51 Å. Br3 has 5 Hg at 3.03 to 3.33 Å. Br4 has 9 Hg at 3.25 to 3.75 Å.", "Formation energy: −0.451 eV per atom, from solid Hg (space group R-3m), trigonal Se (space group P3_121) and solid Br₂ (space group Cmce).", "Magnetism: no moments survive from a start with parallel spins.", "Band gap (r²SCAN+D4): 1.80 eV, indirect, from the zone-boundary point k = (1, 0, 0) to Γ. The least direct gap is 1.91 eV, at Γ. Here k is in the reciprocal axes of the conventional cell."]}, "run_times": {"this_calculation": ["r²SCAN+D4 single point (28 atoms, 18 k-points, spin-polarised): 24 s on 16 vCPUs (AMD EPYC).", "r²SCAN+D4 relaxation, 2 runs (28 atoms): 31 s (50 k-points, 2 steps) and 43 s (18 k-points, 8 steps) on 16 vCPUs (Intel Xeon).", "r²SCAN+D4 single point with band energies, 2 runs (28 atoms, 18 k-points): 12 s (bands at 10 k-points) and 23 s (bands at 51 k-points) on 16 vCPUs (AMD EPYC).", "Together these used 35 vCPU-minutes."]}}